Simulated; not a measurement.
{"formula": "Ti3Ir", "space_group": "Immm", "property": "magnetic ground state among collinear orders", "method": {"name": "r²SCAN", "program": "dft", "known_error": "On metals with no moment on V to Ni or in an f shell in our tests, it told rightly whether a magnet has a net moment or is an antiferromagnet in 4 of 7, gave moments to 7 of 18 that have no magnetic order, and made weak magnets' moments several times too large. Its competing phases and elements may have used any of our builds. Put on one zero, their energies agreed within 0.13 meV per atom in nine of ten, but about one magnetic run in fifty ended in another state."}, "notes": ["The moments are spins alone, and a site's is that within a sphere whose radius is about 0.4 of its atom's shortest bond.", "A label such as Ti2 counts that element's sites, in the structure's order.", "The values with spin–orbit coupling rest on a further run, with no atom moved and the spins started along c. All the others leave it out."], "caution": "Some of these results are doubtful; see the notes after them.", "values": {"magnetic_order": "antiferromagnetic", "kind_of_order_is_decided_in_this_method": false, "net_moment_μB_per_formula_unit": 0.0, "site_moments_μB": {"Ti2": [0.22, -0.22]}, "with_spin_orbit": {"sizes_of_spin_moments_μB": {"Ti": {"from": 0.0, "to": 0.21}}}, "without_it_on_the_same_k_points": {"sizes_of_spin_moments_μB": {"Ti": {"from": 0.0, "to": 0.21}}}, "list_of_orders": [{"order": "the ground state's order (spins opposed in half of the Ti2–Ti2 pairs at 2.71 Å and none at 4.35 Å)", "energy_meV_per_magnetic_atom": -3.0}, {"order": "spins opposed in half of the Ti2–Ti2 pairs at 2.71 Å and all at 4.35 Å", "energy_meV_per_magnetic_atom": -2.2}, {"order": "no moments", "energy_meV_per_magnetic_atom": 0}]}, "structure": {"cell": {"a": 3.083, "b": 4.425, "c": 9.148}, "sites": [["Ti", "2a", 0, 0, 0], ["Ti", "4j", 0.5, 0, 0.2619], ["Ir", "2c", 0.5, 0.5, 0]], "relaxed_in": "r²SCAN", "starting_structure": "a calculated one from the Alexandria database"}, "ground_state": {"method": "r²SCAN", "program": "dft", "energy_above_hull_meV_per_atom": 5}, "notes_on_the_results": {"notes": ["By their coarse meshes of k-points, the list's energies can be several meV off.", "The crystal lies 5 meV per atom above another structure of this formula, a measured one (COD 1537950) in space group Pm-3n.", "The magnetic order is undecided, since the lowest states are too close to rank with confidence. The values are for one of them. Spins are opposed in half of the Ti2–Ti2 pairs at 2.71 Å and in all at 3.08 Å. The spins form alternating (110) layers, 2.5 Å apart. Only some starts reach its moments, and DFT often gives such a metal moments that the real one lacks, so this one's may not be real.", "This is the lowest state found from 12 collinear starts. The list's distances and energies, per magnetic atom, are from rougher runs with fewer k-points, on the structure relaxed from parallel spins. With the two compared states relaxed and with the full k-points, this state lies 3.6 meV per magnetic atom below the state without moments. The atoms that count as magnetic here are 2/3 of the Ti."]}}